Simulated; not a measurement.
{"formula": "Sn6TeSe2S3", "space_group": "C2/m", "property": "band gap", "method": {"name": "HSE06, without phonons or spin–orbit coupling, but for the values that name the coupling", "program": "dft", "known_error": "In our tests HSE06 closed several narrow gaps, of up to 0.3 eV, and an optical one of 0.75 eV. A zero can also be false where the real crystal has a lower symmetry."}, "notes": ["The calculation keeps the crystal's symmetry, so it could miss a gap that needs orbitals or charges to order, or atoms to pair."], "caution": "The crystal's structure or ground state is in some doubt; see the notes after the results.", "values": {"band_gap_eV": 0.0, "band_gap_with_spin_orbit_eV": 0.0}, "structure": {"cell": {"a": 18.108, "b": 4.148, "c": 8.672, "beta": 99.57}, "sites": [["Sn", "4i", 0.1618, 0, 0.5805], ["Sn", "4i", 0.1778, 0, 0.0723], ["Sn", "4i", 0.5019, 0, 0.2712], ["Te", "2a", 0, 0, 0], ["Se", "4i", 0.3236, 0, 0.7163], ["S", "2c", 0, 0, 0.5], ["S", "4i", 0.3522, 0, 0.228]], "relaxed_in": "r²SCAN+rVV10", "starting_structure": "a calculated one from the Alexandria database"}, "ground_state": {"method": "r²SCAN+rVV10", "program": "dft", "energy_above_hull_meV_per_atom": 65, "band_gap_eV": 0.0, "band_gap_with_spin_orbit_eV": 0.0, "magnetic_order": "none"}, "notes_on_the_results": {"notes": ["The bands touch, cross or nearly do, so any gap is under 0.05 eV.", "The band edges aren't followed once the gap has closed, so how far the bands overlap or have crossed is unknown.", "When HSE06 is made self-consistent with spin–orbit coupling, any gap is still under 0.05 eV.", "The remaining notes are on the crystal's structure and ground state.", "The ground state's bands, in r²SCAN+rVV10, touch or overlap only slightly, and that functional can close a real gap."]}, "run_times": {"this_property": ["HSE06 single point with band energies (12 atoms, 60 k-points, bands at 4 k-points): 47 s on 16 vCPUs (AMD EPYC).", "HSE06+SOC single point with band energies (12 atoms, 60 k-points, bands at 3 k-points): 7.5 min on 16 vCPUs (AMD EPYC).", "Together these used 2.2 vCPU-hours."]}}